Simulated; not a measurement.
{"what": "The passage of one Sc atom through monolayer 1T-HfSe₂ with one Se vacancy in the upper face.", "series": ["Metals through monolayer 1T-HfSe₂ with one Se vacancy in the upper face (the metal changes)", "Sc through openings in monolayer 1T-HfSe₂ (the opening changes)", "Sc through sheets with one chalcogen vacancy in the upper face (the sheet changes)"], "method": "Plane-wave PAW DFT in our DFT code, with a smooth cutoff about 450 eV, Gaussian smearing of 0.01 eV, a dipole correction and a search for lower electronic states at each minimum and top. Structures, and every value that names no other method, are from r²SCAN+rVV10 on Γ alone, at its own lattice constant. The values of HSE06+rVV10, rev-vdW-DF2, RPBE are single points at those structures, and not their own minima or saddles. HSE06's rVV10 has our DFT code's own fitted damping. RPBE has no dispersion. Each value under energies includes the change that r²SCAN+rVV10 gave on a Γ-centred 3×3 k-mesh. The periodic cell is neutral, with one guest, and the sheet free-standing, with no substrate, metal film or field. Energies are static, with no zero-point or thermal terms, and with collinear spin and no spin–orbit coupling.", "search": "The learned potential PET-MAD-S 1.6 proposed the structures: it dropped the atom on up to ten spots of each face (or of one, where they're alike) and put it at 16 random places in the sheet, all within 2.8 Å of the defect's middle, and relaxed 15 ways through, of which 3 had their minima relaxed in DFT. The minima and tops given here were then relaxed in r²SCAN+rVV10, with every atom free and the cell fixed, the tops by a climbing elastic band. The atom was also dropped into the widest channel in r²SCAN+rVV10 itself. The path is the lowest over all those hops, which may be joined through copies by symmetry. Hops that looked far lower than the highest weren't climbed. No path was tried on which the atom stays behind in place of one of the sheet's, so a lower route may exist.", "lab_check": "The barriers are unchecked, as we found no measured one for a metal's passage through a known opening. Against related measurements, mostly on supported sheets or bulk crystals, r²SCAN+rVV10 missed two of our marks. Taking a top under the free atom's energy plus 0.3 eV as passable, it gave 4 of 5 reported outcomes (3 of them inferred with DFT's help), but not the only one that was blocked, Au at bilayer silica. For K on graphene it gave a binding 46% (0.46 eV) stronger, and a height just over 7% lower, than those on graphite, against marks of 25% and 7%. It met our marks on 6 bond lengths in graphene's holes (1.2% off on average; 4 are EXAFS fits of N-doped carbon powders) and on adatoms' sites and magnetism (5 of 6 right, but not Co's site).", "known_errors": "The search can miss a lower path or minimum. A second one, with other random starts and twice the effort, moved 5 of 58 random cases' barriers by over 0.1 eV: one down by 0.4 eV (53%), and four up by 8 to 14%. Another learned potential led DFT to a barrier over 0.1 eV lower in 2 of 27 (by 4 to 5%), and to such a deeper minimum in 1 of 28 (by 7% of its binding). Cells about twice as large moved 10 barriers by 0.05 eV on average (1.5% of their mean, but 45% of the smallest), and their binding energies by up to 7%, though the cases that depend most on the k-mesh weren't among them. In 4 cases VASP, on the same structures, differed by up to 0.02 eV in the barrier (at most 8%) and up to 0.13 eV in the binding energy (29% of that one).", "definitions": "A minimum counts if the guest has pulled none of the sheet's atoms from its place and lies within 3.6 Å of the defect's axis, or else only where no other was found. A landing is the lowest such one that an atom dropped from that side relaxed into, which can lie within the sheet, or at which the proposed paths stopped at over 2.1 Å from the middle on that side, if the way from there has the same top. A barrier is the path's top over that landing, so it leaves out the energy to get away again afterwards. The binding energy is the free atom's and the empty sheet's, less that of the deepest minimum that counts, which needn't lie on the path. A height is over the sheet's middle plane, as that lies about the atom. The solid metal is hcp Sc.", "doubts": ["Some of these results are doubtful; see the notes after them."], "empty_sheet": {"cell": "Hf16Se31", "unstrained_lattice_constant_A": 3.755, "faces_are_alike": false, "widest_straight_channel_radius_to_the_nuclei_A": 2.09, "cell_moment_muB": {"r²SCAN+rVV10": 0.0, "HSE06+rVV10": 0.0, "rev-vdW-DF2": 0.0, "RPBE": 0.0}, "highest_filled_and_lowest_empty_level_from_the_upper_vacuum_eV": {"r²SCAN+rVV10": [-4.99, -4.84], "HSE06+rVV10": [-5.04, -4.71]}, "about": "This is the lowest form that was found from starts near the plain cut. One whose atoms have hopped to other sites could be lower.", "largest_move_as_the_opening_relaxed_A": 0.43}, "free_atom_moment_muB": {"r²SCAN+rVV10": 1.0, "HSE06+rVV10": 1.0, "rev-vdW-DF2": 1.0, "RPBE": 1.0}, "energies": {"barrier_from_above_eV": {"r²SCAN+rVV10": 2.14, "HSE06+rVV10": 2.08, "rev-vdW-DF2": 1.62, "RPBE": 1.74}, "barrier_from_below_eV": {"r²SCAN+rVV10": 2.11, "HSE06+rVV10": 2.05, "rev-vdW-DF2": 1.62, "RPBE": 1.74}, "binding_energy_eV": {"r²SCAN+rVV10": 3.97, "HSE06+rVV10": 3.72, "rev-vdW-DF2": 3.86, "RPBE": 3.37}, "top_over_the_free_atom_eV": {"r²SCAN+rVV10": -1.82, "HSE06+rVV10": -1.65, "rev-vdW-DF2": -2.24, "RPBE": -1.63}, "deepest_minimum_over_the_solid_metal_eV": {"r²SCAN+rVV10": 0.23}, "top_over_the_solid_metal_eV": {"r²SCAN+rVV10": 2.37}, "deepest_minimum_over_an_adatom_on_the_perfect_sheet_eV": {"r²SCAN+rVV10": -0.02, "HSE06+rVV10": -0.17, "rev-vdW-DF2": 0.29, "RPBE": 0.22}, "top_over_an_adatom_on_the_perfect_sheet_eV": {"r²SCAN+rVV10": 2.12, "HSE06+rVV10": 1.91, "rev-vdW-DF2": 1.91, "RPBE": 1.96}}, "agreement": {"barrier_from_above": "The 4 functionals span 0.52 eV (24% of r²SCAN+rVV10's value), and agree on the sign.", "binding_energy": "The 4 functionals span 0.60 eV (15% of r²SCAN+rVV10's value), and agree on the sign.", "top_over_the_free_atom": "The 4 functionals span 0.61 eV (34% of r²SCAN+rVV10's value), and agree on the sign."}, "rates": {"about": "log₁₀ of the passages a second of an atom at the upper landing, by Arrhenius's law with an assumed, and not calculated, attempt frequency of 10¹³ per second. It leaves out getting away on the far side, and the atom's leaving by easier ways.", "at_100_C": {"r²SCAN+rVV10": -15.9, "HSE06+rVV10": -15.1, "rev-vdW-DF2": -8.9, "RPBE": -10.5, "spread_in_decades": 7.0}, "at_400_C": {"r²SCAN+rVV10": -3.0, "HSE06+rVV10": -2.6, "rev-vdW-DF2": 0.9, "RPBE": 0.0, "spread_in_decades": 3.9}}, "landing_from_above": {"height_A": 2.33, "nearest_neighbours_A": {"Se": [2.59, 2.6], "Hf": [3.1, 3.1]}, "guest_hirshfeld_moment_muB": 0.56, "guest_bader_charge_e": 1.14, "largest_move_of_a_sheet_atom_A": 0.4, "cell_moment_muB": {"r²SCAN+rVV10": 1.0, "HSE06+rVV10": 1.0, "rev-vdW-DF2": 1.0, "RPBE": 1.0}, "about_the_moments": "On the finer k-mesh r²SCAN+rVV10 gives the cell 1.22 μB, so these moments, and the splitting of any levels, come partly from the coarser one.", "highest_filled_and_lowest_empty_level_from_the_upper_vacuum_eV": {"r²SCAN+rVV10": [-4.5, -4.37], "HSE06+rVV10": [-4.55, -4.26]}}, "landing_from_below": {"height_A": -2.38, "nearest_neighbours_A": {"Se": [2.5, 2.5, 2.5], "Hf": [3.23, 3.23, 3.23]}, "guest_hirshfeld_moment_muB": 0.26, "guest_bader_charge_e": 1.44, "largest_move_of_a_sheet_atom_A": 0.37, "cell_moment_muB": {"r²SCAN+rVV10": 3.0, "HSE06+rVV10": 3.0, "rev-vdW-DF2": 3.0, "RPBE": 3.0}, "about_the_moments": "On the finer k-mesh r²SCAN+rVV10 gives the cell 1.0 μB, so these moments, and the splitting of any levels, come partly from the coarser one.", "highest_filled_and_lowest_empty_level_from_the_upper_vacuum_eV": {"r²SCAN+rVV10": [-5.16, -4.97], "HSE06+rVV10": [-5.22, -4.84]}}, "top_of_the_path": {"height_A": 0.02, "nearest_neighbours_A": {"Se": [2.5, 2.52, 2.64, 2.97], "Hf": [3.08, 3.13, 3.13]}, "guest_hirshfeld_moment_muB": 0.05, "guest_bader_charge_e": 1.57, "sheet_bonds_opened": ["Hf–Se from 2.64 to 5.29 Å"], "sheet_bonds_made": ["Hf–Se from 4.40 to 2.75 Å"], "largest_move_of_a_sheet_atom_A": 1.92, "cell_moment_muB": {"r²SCAN+rVV10": 1.0, "HSE06+rVV10": 1.0, "rev-vdW-DF2": 1.0, "RPBE": 1.0}, "about_the_moments": "On the finer k-mesh r²SCAN+rVV10 gives the cell 0.78 μB, so these moments, and the splitting of any levels, come partly from the coarser one.", "highest_filled_and_lowest_empty_level_from_the_upper_vacuum_eV": {"r²SCAN+rVV10": [-4.84, -4.67], "HSE06+rVV10": [-4.91, -4.55]}, "energy_of_bending_the_sheet_alone_eV": 3.78}, "lower_minimum_away_from_the_opening": {"under_the_deepest_that_counts_eV": 0.31, "height_A": -2.61, "from_the_axis_A": 3.78, "nearest_neighbours_A": {"Se": [2.5, 2.52, 2.53], "Hf": [3.13, 3.33, 3.37]}}, "path": {"about": "From above to below, in r²SCAN+rVV10, without the finer mesh. Energies count from the landing from above, and the images' include the smearing's entropy.", "steps": [{"minimum_eV": 0.0, "height_A": 2.33, "nearest_neighbours_A": {"Se": [2.59, 2.6], "Hf": [3.1, 3.1]}}, {"hop": "climbed", "top_eV": 1.66, "images_height_A": [2.33, 1.65, 1.46, 1.17, 0.89, 0.68, 0.02, -0.92, -1.44], "images_eV": [0.0, 0.11, 0.54, 1.25, 1.19, 1.32, 1.66, 0.95, 0.73], "images_cell_moment_muB": [1.0, 1.0, 3.0, 1.0, 1.0, 1.0, 1.0, 1.0, 1.0], "its_dips_relaxed": [{"minimum_eV": 1.19, "height_A": 1.06, "nearest_neighbours_A": {"Se": [2.61, 2.64, 2.65, 2.72], "Hf": [2.97, 3.07, 3.21]}}]}, {"minimum_eV": 0.73, "height_A": -1.44, "nearest_neighbours_A": {"Se": [2.49, 2.55, 2.58, 2.7], "Hf": [3.02, 3.36, 3.56]}}, {"hop": "climbed", "top_eV": 1.18, "images_height_A": [-1.44, -2.12, -2.6, -2.82, -2.87], "images_eV": [0.73, 1.18, 1.08, 0.66, 0.3], "images_cell_moment_muB": [1.0, 1.0, 1.0, 1.0, 1.0]}, {"minimum_eV": 0.3, "height_A": -2.87, "nearest_neighbours_A": {"Se": [2.54, 2.54, 2.57], "Hf": [2.88]}}, {"hop": "climbed", "top_eV": 0.98, "images_height_A": [-2.87, -2.89, -2.77, -2.59, -2.41, -2.38], "images_eV": [0.3, 0.43, 0.98, 0.56, 0.04, -0.07], "images_cell_moment_muB": [1.0, 1.0, 1.0, 3.0, 3.0, 3.0]}, {"minimum_eV": -0.07, "height_A": -2.38, "nearest_neighbours_A": {"Se": [2.5, 2.5, 2.5], "Hf": [3.23, 3.23, 3.23]}}], "crosses_this_far_from_the_axis_A": 1.7, "higher_paths_tops_eV": [1.74, 1.81]}, "structures": {"about": "Cartesian positions in Å, from r²SCAN+rVV10, of the guest and of 24 of the sheet's atoms about its way.", "cell": [[15.019, 0.0, 0.0], [-7.51, 13.007, 0.0], [0.0, 0.0, 17.0]], "empty": ["Hf -2.17 1.26 -0.26", "Se -1.81 -1.05 -1.49", "Hf -3.79 4.41 0.06", "Se -1.87 3.17 1.50", "Se -3.93 2.27 -1.70", "Hf 0.00 -2.51 -0.26", "Se 1.81 -3.20 1.50", "Se 0.00 -4.53 -1.70", "Hf 2.18 1.26 -0.26", "Se 3.68 0.04 1.50", "Se 1.81 -1.05 -1.49", "Hf 0.00 4.35 0.00", "Se 1.87 3.17 1.50", "Se 0.00 2.10 -1.49", "Se -1.89 5.42 -1.53", "Hf 3.77 -2.18 0.00", "Se 3.93 2.27 -1.70", "Hf -5.71 1.07 0.06", "Se -3.68 0.04 1.50", "Se -5.64 -1.08 -1.53", "Hf -1.92 -5.48 0.06", "Hf -3.77 -2.18 0.00", "Se -1.81 -3.20 1.50", "Se -3.75 -4.35 -1.53"], "landing_from_above": ["Sc -1.23 -0.71 2.10", "Hf -1.89 1.08 -0.35", "Se -1.97 -1.13 -1.85", "Hf -3.77 4.32 0.08", "Se -1.80 3.06 1.48", "Se -3.89 2.20 -1.59", "Hf -0.01 -2.18 -0.35", "Se 1.75 -3.09 1.48", "Se -0.03 -4.47 -1.59", "Hf 2.02 1.16 -0.21", "Se 3.63 0.02 1.53", "Se 1.91 -1.05 -1.66", "Hf -0.01 4.36 0.00", "Se 1.83 3.14 1.53", "Se 0.05 2.18 -1.66", "Se -1.91 5.40 -1.52", "Hf 3.77 -2.19 -0.01", "Se 3.86 2.23 -1.55", "Hf -5.64 1.09 0.05", "Se -3.66 0.01 1.53", "Se -5.69 -1.05 -1.55", "Hf -1.87 -5.43 0.05", "Hf -3.74 -2.16 -0.13", "Se -1.82 -3.17 1.53", "Se -3.75 -4.40 -1.55"], "landing_from_below": ["Sc 0.00 0.00 -2.49", "Hf -1.92 1.11 -0.15", "Se -2.06 -1.19 -1.73", "Hf -3.75 4.35 0.04", "Se -1.82 3.15 1.51", "Se -3.78 2.18 -1.60", "Hf 0.00 -2.22 -0.15", "Se 1.81 -3.15 1.51", "Se 0.00 -4.36 -1.60", "Hf 1.92 1.11 -0.15", "Se 3.64 0.01 1.51", "Se 2.06 -1.19 -1.73", "Hf 0.00 4.41 0.02", "Se 1.82 3.15 1.51", "Se 0.00 2.38 -1.73", "Se -1.90 5.44 -1.53", "Hf 3.82 -2.20 0.02", "Se 3.78 2.18 -1.60", "Hf -5.64 1.07 0.04", "Se -3.64 0.01 1.51", "Se -5.66 -1.07 -1.54", "Hf -1.89 -5.42 0.04", "Hf -3.82 -2.20 0.01", "Se -1.81 -3.15 1.51", "Se -3.76 -4.37 -1.54"], "top_of_the_path": ["Sc -1.71 -0.26 -0.23", "Hf -2.92 2.14 1.27", "Se -1.94 -1.58 -2.37", "Hf -3.70 4.69 0.13", "Se -2.02 4.19 2.47", "Se -3.55 2.18 -1.26", "Hf 0.07 -2.72 -1.01", "Se 1.65 -3.22 1.06", "Se 0.09 -4.90 -2.15", "Hf 2.18 1.24 0.24", "Se 3.79 -0.10 1.63", "Se 1.71 -0.72 -1.50", "Hf -0.06 4.49 0.70", "Se 2.08 3.33 1.91", "Se -0.42 1.85 0.17", "Se -1.63 5.31 -1.29", "Hf 3.73 -2.18 -0.17", "Se 3.76 2.23 -1.43", "Hf -5.61 0.94 -0.14", "Se -3.79 -0.34 1.39", "Se -5.72 -1.05 -1.88", "Hf -1.82 -5.58 -0.24", "Hf -3.94 -2.43 -0.60", "Se -1.71 -3.02 0.87", "Se -3.81 -4.69 -1.84"]}, "notes_on_the_results": {"doubts": ["The finer k-mesh moved r²SCAN+rVV10's barrier from 1.65 to 2.14 eV, so it probably depends on the cell's size too. On that mesh the guest leaves a band partly filled, which at this coverage costs an energy that a lone atom wouldn't pay."]}, "run_times": ["relaxation with r²SCAN+rVV10 in our DFT code (3 atoms): 8 s on 8 vCPUs (AMD EPYC).", "starting structures, relaxed by the learned potential PET-MAD-S 1.6 (47 atoms): 27 s on 4 vCPUs (AMD EPYC).", "r²SCAN+rVV10 relaxations in our DFT code, with searches for lower electronic states, 27 runs (47 to 48 atoms): 92 to 895 s each on 16 vCPUs (AMD EPYC, AMD EPYC 9755, Intel Xeon).", "a search for resting places and paths, by the learned potential PET-MAD-S 1.6 (48 atoms): 875 s on 8 vCPUs (AMD EPYC).", "r²SCAN+rVV10 climbing elastic band in our DFT code, with a search for lower electronic states at its top, 6 runs (48 atoms): 1,204 to 6,249 s each on 16 vCPUs (AMD EPYC, Intel Xeon).", "single points in our DFT code, with searches for lower electronic states, by r²SCAN+rVV10, rev-vdW-DF2, RPBE, 5 runs (1 to 48 atoms): 42 to 2,128 s each on 16 vCPUs (AMD EPYC, AMD EPYC 9755).", "HSE06+rVV10 single point in our DFT code, started from r²SCAN+rVV10's, with searches for lower electronic states, 3 runs (48 atoms): 34 to 51 s each on one H100.", "single points in our DFT code, with searches for lower electronic states, by r²SCAN+rVV10 (47 atoms): 428 s on 16 vCPUs (AMD EPYC 9755).", "HSE06+rVV10 single point in our DFT code, started from r²SCAN+rVV10's, with searches for lower electronic states, 2 runs (1 to 47 atoms): 17 to 49 s each on one H200.", "r²SCAN+rVV10 relaxation of the solid metal in our DFT code (2 atoms): 19 s on 8 vCPUs (AMD EPYC)."]}